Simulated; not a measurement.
{"formula": "SrAg8Te6", "space_group": "R-3", "property": "Bader charges", "method": {"name": "r²SCAN+rVV10, with Bader's analysis of the density", "program": "our DFT code", "known_error": "In our tests on over 100 crystals, our DFT code's and VASP's mean charges of an element differed by 0.01 e in the median, and by about 0.3 e at most, in perchlorates, where our DFT code's match a calculation with all the electrons."}, "notes": ["A Bader charge is not an oxidation state: in a salt it's usually smaller, and in an alloy it also counts how the atoms share the space.", "Our own script averages the atoms' charges, and gives any maximum of the density on a bond between two like atoms of a non-metal or metalloid to those atoms.", "Electrons between the atoms, as in an electride, count as an atom's unless the density has a maximum there.", "The values leave out spin–orbit coupling."], "values": {"mean_charges_e": {"Ag": 0.12, "Sr": 1.43, "Te": -0.4}, "mean_basin_volumes_Å3": {"Ag": 20.0, "Sr": 19.6, "Te": 36.5}}, "structure": {"cell": {"a": 7.669, "c": 23.465}, "sites": [["Ag", "6c", 0, 0, 0.4357], ["Ag", "18f", 0.0287, 0.2589, 0.1385], ["Sr", "3a", 0, 0, 0], ["Te", "18f", 0.005, 0.297, 0.2578]], "relaxed_in": "r²SCAN+rVV10", "starting_structure": "a calculated one from the Alexandria database"}, "ground_state": {"method": "r²SCAN+rVV10", "program": "our DFT code", "energy_above_hull_meV_per_atom": 70, "magnetic_order": "none"}, "notes_on_the_results": {"notes": ["The remaining notes are on the crystal's structure and ground state.", "The ground state's Fermi level lies about 0.6 eV below a gap of about 1.0 eV, with 2 holes between them for every 15 atoms."]}, "run_times": {"this_property": ["Our DFT code, r²SCAN+rVV10 single point with Bader charges (15 atoms, 245 k-points): 36 s on 16 vCPUs (Intel Xeon)."]}}